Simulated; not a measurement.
{"material": "amorphous B₀.₈Sc₀.₂O₁.₅ on GaAs", "family": "amorphous insulators on silicon, germanium and other cubic channels", "design": {"channel": "GaAs", "host": "B", "guest": "Sc", "share": 0.2, "nitrogen": 0}, "what": "one periodic stack of amorphous B₀.₈Sc₀.₂O₁.₅ and GaAs(001), with two interfaces", "formula": "Ga48Sc13As40B51O108", "method": "A stack is periodic, with two abrupt interfaces on GaAs(001), and has no native oxide, interlayer, hydrogen or fixed charge. Both of the channel's faces end in Ga. The insulator has just enough extra anions to take the electrons of the faces' cut bonds. The insulator was melted and quenched between the faces by the learned potential PET-MAD, with every mass set to 25 u, under restraints that keep the channel whole, its back bonds free of anions, the anions apart and the film unpolarised. Then r²SCAN relaxed it for up to about eight steps at one k-point, with the channel's inner planes held, and lined up the two sides by the potentials at their atoms. The insulator's edges are medians over 6 cells of the glass alone, which PET-MAD quenched and r²SCAN relaxed. They are from PBE0 with 1/ε∞ of exact exchange, in one snapshot of PET-MAD's zero-point and 300 K vibrations. The channel's edges are HSE06's at r²SCAN's lattice, with the valence edge raised as spin–orbit coupling raises r²SCAN's. The code is our DFT code, but for the channel's lattice and spin–orbit shift and the glass's ε∞, which are VASP's.", "check_against_measurements": {"summary": "This method failed its check, against internal photoemission from one group on 12 channels and photoemission from seven groups on silicon. Between channels, a change in the insulator's conduction edge over the channel's valence edge was 0.68 eV off (root mean square), where 0.5 was allowed and predicting no change gives 0.70. A change of insulator was 0.69 eV off for electrons, against 0.64, and 0.87 for holes, against 0.92. Without silica, both were about twice as far off as predicting no change. Against internal photoemission, the conduction edges of insulators other than silica lay 0.5 eV too low on silicon, on average, and 0.5 eV too high on germanium. Barriers for holes were 0.7 eV too high on average, and Al₂O₃'s and HfO₂'s on silicon 0.9 to 2.3 eV too high. Nine of the alloy channels weren't compared, SiGe among them. The channel's gap, which the barrier for electrons subtracts, is unchecked, as are the density, the permittivity and the bonds.", "properties": {}}, "caveats": ["The potential feels no long-range field, and it sets where the ions near the interface end up, and so the interface's dipole. Melting eight pairs again in r²SCAN moved their mean barriers by up to 0.7 eV, and the standard errors leave that out.", "A stack has a gap if r²SCAN gives it over 0.3 eV at its one k-point. The others are averaged in, and the mean is unsound if they are the majority.", "By our own rule, a cell is partly crystallised if its cations' strongest Bragg peak is over half a perfect crystal's. Glassy ones have 0.15 to 0.4 of it, and some lie between.", "The hybrid's gaps of these glasses can miss those of real films by about 2 eV either way. Silica's is 9.9 eV against a measured 8.9 (Afanas'ev and Stesmans, 2000)."], "this_stack": {"electron_barrier_ev": 3.03, "hole_barrier_ev": 4.523, "r2scan_gap_at_one_k_point_ev": 1.827}, "mean_of_all_stacks": {"electron_barrier_ev": 3.597, "hole_barrier_ev": 3.955, "percent_with_a_gap": 90.0}, "partly_crystallised": false, "strongest_bragg_peak_of_the_cations": 0.14, "mean_atom_of_the_channel_faces": {"bonds_to_insulator_anions": 1.938, "bonds_to_insulator_cations": 0.062, "bonds_along_the_face": 0.0, "share_with_under_four_bonds": 0.062}, "largest_force_left_ev_angstrom": 0.05, "quench_ps": 13.8, "structure_from_learned_potential": {"lattice_angstrom": [[11.336, 0.0, 0.0], [0.0, 11.336, 0.0], [0.0, 0.0, 33.718]], "sites_fractional": [["Ga", 0.9697, 0.9547, 0.4222], ["Ga", 0.2314, 0.2186, 0.4218], ["Ga", 0.9692, 0.479, 0.4199], ["Ga", 0.2626, 0.7739, 0.4216], ["Ga", 0.4726, 0.9785, 0.4241], ["Ga", 0.7723, 0.2627, 0.4217], ["Ga", 0.555, 0.5486, 0.4109], ["Ga", 0.7515, 0.7427, 0.4138], ["As", 0.1245, 0.3719, 0.383], ["As", 0.3739, 0.1209, 0.3792], ["As", 0.1194, 0.8679, 0.3776], ["As", 0.3745, 0.6274, 0.3816], ["As", 0.6292, 0.3713, 0.3793], ["As", 0.878, 0.1169, 0.3809], ["As", 0.6215, 0.8803, 0.38], ["As", 0.8746, 0.6159, 0.3732], ["Ga", 0.0023, 0.2456, 0.3385], ["Ga", 0.2464, 0.9991, 0.3371], ["Ga", 0.9995, 0.7461, 0.335], ["Ga", 0.2489, 0.4971, 0.3388], ["Ga", 0.4962, 0.2485, 0.3374], ["Ga", 0.7483, 0.0021, 0.3376], ["Ga", 0.5003, 0.7533, 0.3372], ["Ga", 0.747, 0.4949, 0.3341], ["As", 0.125, 0.125, 0.2942], ["As", 0.375, 0.375, 0.2942], ["As", 0.125, 0.625, 0.2942], ["As", 0.375, 0.875, 0.2942], ["As", 0.625, 0.125, 0.2942], ["As", 0.875, 0.375, 0.2942], ["As", 0.625, 0.625, 0.2942], ["As", 0.875, 0.875, 0.2942], ["Ga", 0.0, 0.0, 0.2522], ["Ga", 0.25, 0.25, 0.2522], ["Ga", 0.0, 0.5, 0.2522], ["Ga", 0.25, 0.75, 0.2522], ["Ga", 0.5, 0.0, 0.2522], ["Ga", 0.75, 0.25, 0.2522], ["Ga", 0.5, 0.5, 0.2522], ["Ga", 0.75, 0.75, 0.2522], ["As", 0.125, 0.375, 0.2101], ["As", 0.375, 0.125, 0.2101], ["As", 0.125, 0.875, 0.2101], ["As", 0.375, 0.625, 0.2101], ["As", 0.625, 0.375, 0.2101], ["As", 0.875, 0.125, 0.2101], ["As", 0.625, 0.875, 0.2101], ["As", 0.875, 0.625, 0.2101], ["Ga", 0.0, 0.25, 0.1681], ["Ga", 0.25, 0.0, 0.1681], ["Ga", 0.0, 0.75, 0.1681], ["Ga", 0.25, 0.5, 0.1681], ["Ga", 0.5, 0.25, 0.1681], ["Ga", 0.75, 0.0, 0.1681], ["Ga", 0.5, 0.75, 0.1681], ["Ga", 0.75, 0.5, 0.1681], ["As", 0.125, 0.125, 0.1261], ["As", 0.375, 0.375, 0.1261], ["As", 0.125, 0.625, 0.1261], ["As", 0.375, 0.875, 0.1261], ["As", 0.625, 0.125, 0.1261], ["As", 0.875, 0.375, 0.1261], ["As", 0.625, 0.625, 0.1261], ["As", 0.875, 0.875, 0.1261], ["Ga", 0.0052, 0.9976, 0.0856], ["Ga", 0.2524, 0.2489, 0.082], ["Ga", 0.0025, 0.5001, 0.0825], ["Ga", 0.251, 0.7505, 0.0827], ["Ga", 0.4981, 0.0023, 0.082], ["Ga", 0.7481, 0.2513, 0.0841], ["Ga", 0.5005, 0.5003, 0.0837], ["Ga", 0.7477, 0.751, 0.0867], ["As", 0.1322, 0.3772, 0.0381], ["As", 0.3714, 0.1223, 0.0372], ["As", 0.1352, 0.887, 0.0426], ["As", 0.3748, 0.6195, 0.0393], ["As", 0.6243, 0.3763, 0.0411], ["As", 0.8833, 0.1268, 0.0459], ["As", 0.6327, 0.8741, 0.0425], ["As", 0.8733, 0.6343, 0.0457], ["Ga", 0.0247, 0.2253, 0.0023], ["Ga", 0.232, 0.0141, 0.9904], ["Ga", 0.9978, 0.766, 0.0072], ["Ga", 0.2679, 0.483, 0.9922], ["Ga", 0.4902, 0.2597, 0.9983], ["Ga", 0.7819, 0.987, 0.0047], ["Ga", 0.5192, 0.7339, 0.003], ["Ga", 0.753, 0.5109, 0.0041], ["O", 0.9916, 0.178, 0.7634], ["B", 0.9125, 0.892, 0.9374], ["O", 0.3472, 0.8651, 0.7566], ["O", 0.9679, 0.1575, 0.6375], ["O", 0.4751, 0.6088, 0.8746], ["O", 0.5705, 0.7955, 0.614], ["O", 0.4723, 0.9724, 0.8702], ["O", 0.8636, 0.8744, 0.8244], ["B", 0.9153, 0.9474, 0.7957], ["O", 0.0042, 0.9172, 0.773], ["O", 0.4529, 0.2337, 0.5736], ["O", 0.4383, 0.1147, 0.8207], ["O", 0.8882, 0.1796, 0.875], ["B", 0.5129, 0.4954, 0.8815], ["B", 0.1911, 0.7621, 0.5032], ["O", 0.9698, 0.5227, 0.6968], ["B", 0.0096, 0.5422, 0.6192], ["O", 0.0502, 0.2434, 0.5806], ["B", 0.8852, 0.7468, 0.8221], ["B", 0.72, 0.164, 0.5938], ["B", 0.801, 0.2278, 0.8972], ["O", 0.7694, 0.9216, 0.649], ["O", 0.5366, 0.7577, 0.9478], ["B", 0.4253, 0.2257, 0.8085], ["O", 0.9724, 0.5627, 0.4666], ["B", 0.3335, 0.8841, 0.5399], ["B", 0.0343, 0.7705, 0.6221], ["B", 0.0792, 0.5485, 0.711], ["O", 0.3637, 0.7748, 0.8828], ["B", 0.6737, 0.6864, 0.8049], ["B", 0.7652, 0.7824, 0.9074], ["O", 0.7105, 0.1486, 0.9064], ["O", 0.7461, 0.4967, 0.5717], ["O", 0.4779, 0.3229, 0.8234], ["O", 0.5192, 0.0529, 0.4691], ["O", 0.69, 0.047, 0.9666], ["O", 0.8732, 0.8592, 0.5339], ["Sc", 0.7864, 0.0211, 0.8613], ["B", 0.6114, 0.1241, 0.4751], ["Sc", 0.2981, 0.9515, 0.8905], ["B", 0.3326, 0.8763, 0.7141], ["B", 0.1819, 0.6136, 0.7679], ["O", 0.8666, 0.374, 0.4449], ["Sc", 0.5341, 0.9271, 0.6501], ["O", 0.1152, 0.1064, 0.4355], ["O", 0.6547, 0.635, 0.4398], ["O", 0.2994, 0.7904, 0.5169], ["B", 0.623, 0.7277, 0.5878], ["O", 0.1725, 0.2571, 0.7424], ["O", 0.9379, 0.9838, 0.9147], ["O", 0.4101, 0.0032, 0.6108], ["B", 0.5888, 0.3675, 0.8295], ["O", 0.8758, 0.8229, 0.4404], ["B", 0.2332, 0.2313, 0.903], ["O", 0.7999, 0.3387, 0.9136], ["O", 0.2141, 0.8817, 0.7042], ["O", 0.2133, 0.1151, 0.891], ["O", 0.626, 0.6004, 0.7793], ["B", 0.7995, 0.4864, 0.608], ["B", 0.5206, 0.0499, 0.8431], ["Sc", 0.506, 0.076, 0.5582], ["O", 0.8744, 0.7823, 0.9232], ["O", 0.1818, 0.4913, 0.6961], ["O", 0.7947, 0.6798, 0.808], ["O", 0.1369, 0.2924, 0.9132], ["O", 0.2226, 0.957, 0.6384], ["O", 0.1093, 0.783, 0.6542], ["O", 0.4203, 0.8688, 0.6892], ["O", 0.6363, 0.0593, 0.8367], ["O", 0.5469, 0.4204, 0.5679], ["O", 0.147, 0.1139, 0.5068], ["O", 0.9919, 0.6598, 0.6134], ["O", 0.0297, 0.9672, 0.4776], ["O", 0.294, 0.3953, 0.6465], ["B", 0.359, 0.6568, 0.8728], ["B", 0.3965, 0.3593, 0.9289], ["O", 0.0918, 0.7735, 0.5265], ["O", 0.2755, 0.2519, 0.4726], ["B", 0.5147, 0.5868, 0.7665], ["O", 0.185, 0.8906, 0.8447], ["O", 0.6157, 0.4677, 0.6966], ["O", 0.6698, 0.0537, 0.5865], ["O", 0.1189, 0.4944, 0.6279], ["Sc", 0.1389, 0.7236, 0.8623], ["O", 0.5701, 0.2166, 0.9538], ["O", 0.4327, 0.3561, 0.6986], ["B", 0.8763, 0.1561, 0.7734], ["O", 0.3476, 0.2754, 0.9056], ["O", 0.726, 0.252, 0.5667], ["B", 0.6882, 0.261, 0.5275], ["B", 0.2978, 0.9643, 0.6064], ["O", 0.2187, 0.0772, 0.7787], ["B", 0.0483, 0.2509, 0.7385], ["O", 0.7871, 0.2242, 0.7612], ["B", 0.6539, 0.1378, 0.9441], ["O", 0.6008, 0.4506, 0.8583], ["Sc", 0.3071, 0.4024, 0.7418], ["O", 0.3771, 0.3624, 0.9709], ["O", 0.7631, 0.1882, 0.6308], ["B", 0.2402, 0.1837, 0.7681], ["Sc", 0.8501, 0.4634, 0.503], ["O", 0.6011, 0.3049, 0.7427], ["O", 0.8094, 0.3878, 0.6931], ["O", 0.994, 0.8643, 0.6013], ["O", 0.1612, 0.315, 0.5271], ["Sc", 0.1713, 0.9142, 0.787], ["O", 0.1095, 0.1126, 0.9746], ["O", 0.4729, 0.441, 0.9148], ["O", 0.8591, 0.4406, 0.9725], ["B", 0.1805, 0.8759, 0.6643], ["B", 0.9236, 0.4098, 0.6998], ["O", 0.2499, 0.9276, 0.5693], ["O", 0.0, 0.3232, 0.7114], ["O", 0.7134, 0.3515, 0.5045], ["O", 0.606, 0.7612, 0.8254], ["Sc", 0.8156, 0.9295, 0.5942], ["O", 0.4761, 0.4816, 0.75], ["O", 0.9883, 0.7035, 0.833], ["O", 0.6835, 0.3324, 0.8081], ["O", 0.577, 0.6231, 0.5746], ["B", 0.6213, 0.5127, 0.572], ["Sc", 0.0388, 0.9363, 0.5456], ["B", 0.4927, 0.3332, 0.5897], ["O", 0.8344, 0.6589, 0.5183], ["Sc", 0.0385, 0.1461, 0.9151], ["O", 0.0908, 0.6254, 0.7413], ["B", 0.717, 0.4511, 0.6767], ["O", 0.23, 0.5105, 0.7766], ["O", 0.8334, 0.0859, 0.6871], ["O", 0.9179, 0.4672, 0.613], ["O", 0.9344, 0.0676, 0.5741], ["O", 0.492, 0.3489, 0.6311], ["O", 0.9083, 0.8933, 0.9798], ["O", 0.2657, 0.602, 0.8586], ["O", 0.8597, 0.0583, 0.7982], ["B", 0.7408, 0.0074, 0.6769], ["B", 0.8122, 0.7551, 0.5401], ["B", 0.3436, 0.7498, 0.7698], ["O", 0.7344, 0.7678, 0.5726], ["B", 0.6278, 0.6792, 0.9454], ["O", 0.7249, 0.4986, 0.6397], ["Sc", 0.9694, 0.728, 0.482], ["O", 0.3386, 0.2527, 0.7794], ["B", 0.1487, 0.6486, 0.9494], ["B", 0.5468, 0.3989, 0.722], ["O", 0.9356, 0.2521, 0.9565], ["Sc", 0.5448, 0.8004, 0.8771], ["B", 0.8572, 0.1453, 0.6529], ["O", 0.1675, 0.7268, 0.4651], ["B", 0.9825, 0.1582, 0.5965], ["O", 0.4375, 0.9334, 0.5363], ["O", 0.7122, 0.8776, 0.8914], ["B", 0.8653, 0.3488, 0.9477], ["O", 0.122, 0.7221, 0.9193], ["O", 0.3589, 0.8825, 0.4411], ["O", 0.2372, 0.5644, 0.9477], ["O", 0.9628, 0.3763, 0.5339], ["B", 0.1969, 0.4591, 0.6554], ["O", 0.6295, 0.0179, 0.6887], ["O", 0.4331, 0.6757, 0.7695], ["O", 0.2957, 0.9459, 0.9482], ["O", 0.6198, 0.1638, 0.5149], ["B", 0.1016, 0.0643, 0.4726], ["B", 0.1995, 0.2301, 0.5022], ["O", 0.6451, 0.6161, 0.9796], ["B", 0.0536, 0.312, 0.5467], ["O", 0.6957, 0.1499, 0.4489], ["B", 0.6875, 0.2873, 0.77], ["B", 0.4084, 0.3665, 0.6582], ["O", 0.2286, 0.7206, 0.7825], ["O", 0.0885, 0.6539, 0.9849], ["O", 0.6953, 0.6791, 0.9114]]}, "structure_after_r2scan": {"lattice_angstrom": [[11.336, 0.0, 0.0], [0.0, 11.336, 0.0], [0.0, 0.0, 33.718]], "sites_fractional": [["Ga", 0.9752, 0.9586, 0.4205], ["Ga", 0.2355, 0.2254, 0.4199], ["Ga", 0.9745, 0.4844, 0.4175], ["Ga", 0.2716, 0.7782, 0.4195], ["Ga", 0.4791, 0.9869, 0.4216], ["Ga", 0.7787, 0.2667, 0.4206], ["Ga", 0.5596, 0.5491, 0.4122], ["Ga", 0.757, 0.7443, 0.4135], ["As", 0.1274, 0.3754, 0.3816], ["As", 0.3762, 0.1255, 0.3777], ["As", 0.1235, 0.8694, 0.3768], ["As", 0.3807, 0.6276, 0.3816], ["As", 0.6308, 0.3724, 0.3797], ["As", 0.8809, 0.1189, 0.3801], ["As", 0.626, 0.8818, 0.3798], ["As", 0.8769, 0.6187, 0.3719], ["Ga", 0.0041, 0.2481, 0.3378], ["Ga", 0.2484, 0.0013, 0.3366], ["Ga", 0.0019, 0.7487, 0.3343], ["Ga", 0.2521, 0.4999, 0.3382], ["Ga", 0.4992, 0.2514, 0.3367], ["Ga", 0.7505, 0.0033, 0.337], ["Ga", 0.5032, 0.7545, 0.3372], ["Ga", 0.7473, 0.496, 0.3341], ["As", 0.125, 0.125, 0.2942], ["As", 0.375, 0.375, 0.2942], ["As", 0.125, 0.625, 0.2942], ["As", 0.375, 0.875, 0.2942], ["As", 0.625, 0.125, 0.2942], ["As", 0.875, 0.375, 0.2942], ["As", 0.625, 0.625, 0.2942], ["As", 0.875, 0.875, 0.2942], ["Ga", 0.0, 0.0, 0.2522], ["Ga", 0.25, 0.25, 0.2522], ["Ga", 0.0, 0.5, 0.2522], ["Ga", 0.25, 0.75, 0.2522], ["Ga", 0.5, 0.0, 0.2522], ["Ga", 0.75, 0.25, 0.2522], ["Ga", 0.5, 0.5, 0.2522], ["Ga", 0.75, 0.75, 0.2522], ["As", 0.125, 0.375, 0.2101], ["As", 0.375, 0.125, 0.2101], ["As", 0.125, 0.875, 0.2101], ["As", 0.375, 0.625, 0.2101], ["As", 0.625, 0.375, 0.2101], ["As", 0.875, 0.125, 0.2101], ["As", 0.625, 0.875, 0.2101], ["As", 0.875, 0.625, 0.2101], ["Ga", 0.0, 0.25, 0.1681], ["Ga", 0.25, 0.0, 0.1681], ["Ga", 0.0, 0.75, 0.1681], ["Ga", 0.25, 0.5, 0.1681], ["Ga", 0.5, 0.25, 0.1681], ["Ga", 0.75, 0.0, 0.1681], ["Ga", 0.5, 0.75, 0.1681], ["Ga", 0.75, 0.5, 0.1681], ["As", 0.125, 0.125, 0.1261], ["As", 0.375, 0.375, 0.1261], ["As", 0.125, 0.625, 0.1261], ["As", 0.375, 0.875, 0.1261], ["As", 0.625, 0.125, 0.1261], ["As", 0.875, 0.375, 0.1261], ["As", 0.625, 0.625, 0.1261], ["As", 0.875, 0.875, 0.1261], ["Ga", 0.0019, 0.9999, 0.0859], ["Ga", 0.2491, 0.2508, 0.0823], ["Ga", 0.0006, 0.5008, 0.083], ["Ga", 0.2481, 0.7522, 0.0831], ["Ga", 0.4953, 0.0039, 0.0825], ["Ga", 0.7456, 0.2526, 0.0845], ["Ga", 0.4984, 0.5013, 0.0841], ["Ga", 0.7454, 0.7526, 0.087], ["As", 0.126, 0.3771, 0.0381], ["As", 0.3643, 0.1211, 0.0378], ["As", 0.1279, 0.8857, 0.0425], ["As", 0.3681, 0.6184, 0.04], ["As", 0.6189, 0.3746, 0.0412], ["As", 0.8763, 0.1254, 0.0458], ["As", 0.6277, 0.8741, 0.0427], ["As", 0.8681, 0.6323, 0.0462], ["Ga", 0.0142, 0.2268, 0.0028], ["Ga", 0.2204, 0.016, 0.9918], ["Ga", 0.9896, 0.7635, 0.0076], ["Ga", 0.2596, 0.4855, 0.993], ["Ga", 0.4807, 0.2601, 0.9999], ["Ga", 0.7739, 0.9862, 0.0046], ["Ga", 0.5117, 0.7338, 0.005], ["Ga", 0.7456, 0.5105, 0.0053], ["O", 0.9762, 0.1899, 0.7693], ["B", 0.9016, 0.8883, 0.9369], ["O", 0.331, 0.8698, 0.7572], ["O", 0.9789, 0.1541, 0.6365], ["O", 0.4567, 0.6098, 0.8797], ["O", 0.5853, 0.808, 0.6134], ["O", 0.4594, 0.9709, 0.8735], ["O", 0.8507, 0.8761, 0.8263], ["B", 0.9011, 0.9506, 0.798], ["O", 0.9888, 0.9221, 0.7744], ["O", 0.4642, 0.2434, 0.5788], ["O", 0.4244, 0.1101, 0.8235], ["O", 0.8729, 0.18, 0.8761], ["B", 0.4977, 0.4961, 0.8838], ["B", 0.2036, 0.7726, 0.5013], ["O", 0.9627, 0.5276, 0.7023], ["B", 0.0045, 0.5539, 0.6226], ["O", 0.0506, 0.2601, 0.5814], ["B", 0.874, 0.7497, 0.8249], ["B", 0.733, 0.1793, 0.5907], ["B", 0.786, 0.228, 0.8985], ["O", 0.8037, 0.9354, 0.6463], ["O", 0.5268, 0.7564, 0.9487], ["B", 0.4124, 0.222, 0.8124], ["O", 0.98, 0.571, 0.4638], ["B", 0.3449, 0.9013, 0.5373], ["B", 0.0396, 0.7777, 0.6195], ["B", 0.0732, 0.5537, 0.7149], ["O", 0.3432, 0.7759, 0.8833], ["B", 0.6597, 0.6885, 0.8102], ["B", 0.7536, 0.7784, 0.9085], ["O", 0.6961, 0.1481, 0.9076], ["O", 0.7433, 0.5111, 0.5788], ["O", 0.4676, 0.3172, 0.8273], ["O", 0.5241, 0.0709, 0.4649], ["O", 0.676, 0.0466, 0.9679], ["O", 0.8857, 0.8653, 0.531], ["Sc", 0.7731, 0.0195, 0.865], ["B", 0.6161, 0.1389, 0.4741], ["Sc", 0.283, 0.9555, 0.8924], ["B", 0.323, 0.8799, 0.7147], ["B", 0.1737, 0.6206, 0.7718], ["O", 0.8731, 0.3797, 0.4433], ["Sc", 0.5278, 0.9227, 0.652], ["O", 0.12, 0.1129, 0.4335], ["O", 0.6639, 0.6338, 0.4395], ["O", 0.3117, 0.8093, 0.5137], ["B", 0.632, 0.7417, 0.5852], ["O", 0.1583, 0.2626, 0.747], ["O", 0.922, 0.9821, 0.914], ["O", 0.4177, 0.0072, 0.6106], ["B", 0.5751, 0.3707, 0.8315], ["O", 0.8841, 0.8254, 0.439], ["B", 0.2156, 0.2327, 0.9036], ["O", 0.7845, 0.3388, 0.9145], ["O", 0.2082, 0.8943, 0.7022], ["O", 0.1951, 0.1166, 0.8913], ["O", 0.6139, 0.606, 0.783], ["B", 0.7935, 0.501, 0.6151], ["B", 0.5083, 0.0461, 0.846], ["Sc", 0.5181, 0.0906, 0.5596], ["O", 0.8659, 0.7788, 0.9217], ["O", 0.175, 0.4945, 0.7001], ["O", 0.7805, 0.681, 0.8143], ["O", 0.1191, 0.2949, 0.9126], ["O", 0.228, 0.9642, 0.6361], ["O", 0.1169, 0.7882, 0.6511], ["O", 0.4142, 0.8644, 0.6912], ["O", 0.6231, 0.0547, 0.8385], ["O", 0.5443, 0.4369, 0.5738], ["O", 0.1519, 0.1227, 0.5049], ["O", 0.9881, 0.6695, 0.6127], ["O", 0.0391, 0.9722, 0.476], ["O", 0.2903, 0.412, 0.6479], ["B", 0.3411, 0.6561, 0.8758], ["B", 0.3835, 0.3552, 0.9305], ["O", 0.1056, 0.7816, 0.5252], ["O", 0.2758, 0.2647, 0.4708], ["B", 0.5032, 0.5923, 0.7701], ["O", 0.1662, 0.8952, 0.847], ["O", 0.6032, 0.4795, 0.702], ["O", 0.6871, 0.0673, 0.5832], ["O", 0.1139, 0.51, 0.6323], ["Sc", 0.1269, 0.7264, 0.8656], ["O", 0.5553, 0.2161, 0.9543], ["O", 0.419, 0.368, 0.7023], ["B", 0.8609, 0.1603, 0.7772], ["O", 0.3302, 0.2744, 0.907], ["O", 0.7287, 0.2686, 0.5641], ["B", 0.6857, 0.2811, 0.5258], ["B", 0.3045, 0.9732, 0.6045], ["O", 0.203, 0.0779, 0.7804], ["B", 0.0341, 0.258, 0.7431], ["O", 0.7695, 0.2229, 0.7636], ["B", 0.6396, 0.1373, 0.9454], ["O", 0.5837, 0.4597, 0.8581], ["Sc", 0.2965, 0.4047, 0.7474], ["O", 0.3656, 0.3605, 0.972], ["O", 0.781, 0.2045, 0.6268], ["B", 0.2255, 0.1857, 0.7718], ["Sc", 0.8579, 0.4735, 0.4993], ["O", 0.5875, 0.3077, 0.7441], ["O", 0.7973, 0.3993, 0.6992], ["O", 0.0074, 0.8713, 0.5974], ["O", 0.1639, 0.3224, 0.5267], ["Sc", 0.1545, 0.9152, 0.7902], ["O", 0.0981, 0.114, 0.9745], ["O", 0.4623, 0.4328, 0.9152], ["O", 0.8495, 0.4452, 0.9716], ["B", 0.1828, 0.8842, 0.6618], ["B", 0.913, 0.4163, 0.7046], ["O", 0.2595, 0.943, 0.5666], ["O", 0.9874, 0.3257, 0.7144], ["O", 0.7112, 0.3736, 0.5037], ["O", 0.5885, 0.7606, 0.8302], ["Sc", 0.8287, 0.9403, 0.5907], ["O", 0.4647, 0.4841, 0.7558], ["O", 0.9808, 0.7091, 0.8328], ["O", 0.6695, 0.3395, 0.8092], ["O", 0.5803, 0.6402, 0.5716], ["B", 0.6208, 0.528, 0.5753], ["Sc", 0.0529, 0.945, 0.5428], ["B", 0.4963, 0.3456, 0.595], ["O", 0.8437, 0.6644, 0.5171], ["Sc", 0.0235, 0.1466, 0.9167], ["O", 0.0887, 0.6364, 0.7433], ["B", 0.7068, 0.4651, 0.683], ["O", 0.2172, 0.5152, 0.7803], ["O", 0.8324, 0.1041, 0.6858], ["O", 0.9114, 0.4789, 0.6205], ["O", 0.9497, 0.0771, 0.5711], ["O", 0.489, 0.3608, 0.6363], ["O", 0.8989, 0.89, 0.9789], ["O", 0.2492, 0.5996, 0.8612], ["O", 0.8447, 0.0605, 0.8005], ["B", 0.7562, 0.0115, 0.6739], ["B", 0.8221, 0.7631, 0.5376], ["B", 0.3338, 0.7564, 0.7719], ["O", 0.7405, 0.782, 0.5688], ["B", 0.6178, 0.677, 0.947], ["O", 0.7182, 0.5163, 0.6466], ["Sc", 0.9814, 0.7351, 0.4803], ["O", 0.3253, 0.2519, 0.7835], ["B", 0.1429, 0.6509, 0.9513], ["B", 0.5341, 0.4067, 0.7262], ["O", 0.921, 0.2526, 0.9573], ["Sc", 0.5271, 0.8, 0.8825], ["B", 0.8668, 0.1551, 0.6511], ["O", 0.1791, 0.7328, 0.4639], ["B", 0.9929, 0.1656, 0.5954], ["O", 0.449, 0.9519, 0.5347], ["O", 0.6977, 0.8747, 0.8944], ["B", 0.8521, 0.3503, 0.9482], ["O", 0.1144, 0.73, 0.9225], ["O", 0.3646, 0.891, 0.4379], ["O", 0.2328, 0.5686, 0.9482], ["O", 0.9676, 0.3916, 0.5336], ["B", 0.1916, 0.47, 0.659], ["O", 0.6424, 0.0051, 0.6847], ["O", 0.4231, 0.683, 0.7688], ["O", 0.2847, 0.95, 0.949], ["O", 0.6117, 0.1869, 0.5134], ["B", 0.1082, 0.0713, 0.4706], ["B", 0.2018, 0.2402, 0.5006], ["O", 0.6344, 0.6159, 0.9815], ["B", 0.0567, 0.3249, 0.5465], ["O", 0.7135, 0.1576, 0.4526], ["B", 0.673, 0.2902, 0.7719], ["B", 0.4011, 0.3798, 0.6617], ["O", 0.2222, 0.7257, 0.7872], ["O", 0.0819, 0.6496, 0.9864], ["O", 0.6858, 0.6746, 0.9131]]}, "definitions": "The barrier for holes is the channel's valence edge less the insulator's, and that for electrons is the insulator's conduction edge less the channel's. By our own rule, the glass's valence edge passes over one filled level for every 20 anions, which in oxides usually puts it 0.2 to 0.7 eV under the highest, and with nitrogen can put it further. Its conduction edge passes over up to as many empty levels that are spread over fewer than ten atoms.", "run_times": ["r²SCAN and HSE06 on the channel's crystal in our DFT code (8 atoms): 46 s on 16 vCPUs (Intel Xeon).", "melt, quench and vibrations of the glass with PET-MAD, 6 runs (125 atoms): 2,431 to 2,560 s each on 4 vCPUs (AMD EPYC).", "r²SCAN relaxation of the glass in our DFT code, 6 runs (125 atoms): 290 to 943 s each on 16 vCPUs (AMD EPYC).", "levels of the glass in our DFT code, once with HSE06 and twice with dielectric-dependent PBE0, 6 runs (125 atoms): 259 to 428 s each on 16 vCPUs (AMD EPYC, Intel Xeon).", "melt and quench of the insulator on the channel with PET-MAD, 10 runs (260 atoms): 1,146 to 5,089 s each on 16 vCPUs (AMD EPYC).", "r²SCAN relaxation of the stack in our DFT code, 10 runs (260 atoms): 197 to 626 s each on 16 vCPUs (AMD EPYC, Intel Xeon)."]}